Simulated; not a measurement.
{"formula": "MgPSeS2", "space_group": "C2/m", "property": "phonon spectrum", "method": {"name": "harmonic phonons by finite displacements in r²SCAN+rVV10", "program": "The DFT code for the forces and phonopy 4.13 for the dynamical matrices, with our own scripts for the force constants, their interpolation and the sums", "known_error": "In our tests of r²SCAN on insulators without moments, the highest optical frequency at Γ, without any longitudinal shift, was typically 1.3% from the measured one (91 crystals) and the entropy at 298 K 1.2% (62), with nine in ten within about 6 and 4%, but one soft polar mode was 30% too low. Those tests had phonopy's usual interpolation, and not this one, which hasn't been tested against measurement. It's least sure for the softest sound waves, which it can make too stiff or too soft, and so for the displacements, above all in layers, chains or molecules."}, "notes": ["The force constants are from frozen waves at 6 distinct wavevectors, on a superlattice that is at least 12 Å across. One further wave was calculated apart, and the interpolation doesn't use it.", "The LO–TO splitting is from Born charges and ε∞ found by perturbation theory with r²SCAN.", "The optical frequencies at Γ are without the shift of the longitudinal modes.", "The sums over the modes are given whether or not the crystal survives to each temperature, and leave out anharmonicity and thermal expansion.", "An instability between the calculated wavevectors could be missed, as could a weak one to a uniform strain.", "The Debye temperature is that of a Debye spectrum with the same mean frequency, and can lie far from the usual one, which rests on the sound waves.", "Wavevectors q are in the reciprocal axes of the conventional cell. After ≡ comes the shortest equivalent one.", "The remaining notes are on the crystal's structure and ground state.", "The gap in r²SCAN+rVV10 is typically 20 to 30% too narrow, by our tests."], "caution": "Some of these results are doubtful; see the notes after them.", "values": {"has_imaginary_modes": false, "highest_frequency_cm-1": 601, "optical_frequencies_at_gamma_cm-1": [72, 105, 119, 140, 147, 152, 172, 182, 183, 202, 217, 221, 229, 232, 240, 249, 261, 262, 270, 331, 334, 391, 496, 517, 561, 566, 567], "highest_longitudinal_frequency_at_gamma_cm-1": 594, "frequencies_at_zone_boundary_cm-1": {"q = (0, 0, 1/2)": [22, 24, 53, 71, 100, 118, 140, 147, 150, 174, 182, 183, 200, 217, 217, 230, 231, 240, 250, 259, 262, 270, 334, 337, 405, 492, 517, 565, 566, 567], "q = (1, 0, 0) ≡ (0, 1, 0)": [66, 75, 86, 102, 112, 112, 127, 138, 154, 158, 173, 197, 205, 216, 217, 221, 229, 243, 252, 268, 277, 294, 307, 335, 380, 504, 542, 563, 568, 601], "q = (1/2, 1/2, 1/2)": [68, 75, 94, 97, 111, 125, 128, 137, 158, 160, 178, 191, 197, 199, 213, 224, 242, 252, 253, 256, 280, 284, 296, 336, 391, 502, 537, 566, 573, 592], "q = (1, 0, 1/2) ≡ (0, 1, 1/2)": [69, 76, 95, 100, 106, 116, 127, 137, 155, 156, 170, 195, 205, 216, 218, 223, 227, 242, 253, 270, 278, 283, 306, 337, 384, 500, 536, 565, 576, 595], "q = (1/2, 1/2, 0)": [70, 74, 91, 96, 108, 127, 132, 137, 159, 162, 177, 191, 197, 197, 214, 226, 244, 251, 253, 256, 279, 291, 296, 332, 385, 500, 541, 563, 579, 588]}, "dispersion_cm-1": {"(ζ, 0, 0)": {"ζ = 0": [0, 0, 0, 72, 105, 119, 141, 147, 152, 174, 182, 183, 210, 217, 221, 229, 232, 240, 249, 261, 270, 298, 332, 334, 392, 496, 543, 561, 566, 567], "ζ = 1/2*": [64, 80, 89, 95, 110, 118, 134, 142, 153, 159, 180, 190, 197, 212, 217, 228, 233, 243, 250, 264, 278, 283, 305, 332, 386, 501, 544, 562, 575, 588], "ζ = 1": [66, 75, 86, 102, 112, 112, 127, 138, 154, 158, 173, 197, 205, 216, 217, 221, 229, 243, 252, 268, 277, 294, 307, 335, 380, 504, 542, 563, 568, 601]}, "(0, ζ, 0)": {"ζ = 0": [0, 0, 0, 72, 105, 119, 140, 147, 152, 172, 182, 183, 202, 221, 222, 229, 232, 249, 261, 262, 270, 287, 331, 334, 391, 496, 517, 561, 567, 594], "ζ = 1/2*": [30, 58, 74, 85, 108, 123, 136, 138, 157, 161, 181, 189, 194, 206, 220, 229, 230, 254, 258, 267, 275, 291, 316, 336, 384, 500, 529, 562, 569, 598], "ζ = 1": [66, 75, 86, 102, 112, 112, 127, 138, 154, 158, 173, 197, 205, 216, 217, 221, 229, 243, 252, 268, 277, 294, 307, 335, 380, 504, 542, 563, 568, 601]}, "(0, 0, ζ)": {"ζ = 0": [0, 0, 0, 72, 105, 119, 140, 147, 152, 172, 182, 183, 202, 217, 221, 229, 232, 240, 249, 261, 262, 270, 334, 336, 404, 496, 517, 561, 566, 567], "ζ = 1/4*": [15, 17, 37, 71, 103, 118, 140, 147, 151, 173, 182, 183, 201, 217, 219, 230, 232, 240, 250, 260, 262, 270, 334, 337, 404, 494, 517, 563, 566, 567], "ζ = 1/2": [22, 24, 53, 71, 100, 118, 140, 147, 150, 174, 182, 183, 200, 217, 217, 230, 231, 240, 250, 259, 262, 270, 334, 337, 405, 492, 517, 565, 566, 567]}}, "density_of_states": {"bin_width_cm-1": 40, "percent_of_modes": [1, 8, 9, 14, 11, 14, 15, 5, 4, 3, 0, 0, 3, 3, 10, 0]}, "mean_frequency_cm-1": 256, "mean_frequency_by_element_cm-1": {"Mg": 224, "P": 409, "Se": 146, "S": 250}, "debye_temperature_of_the_mean_frequency_K": 491, "widest_gap_cm-1": 84, "branch_groups": [{"branches": 24, "range_cm-1": [0, 338], "kinetic_energy_percent": {"S": 43, "Mg": 25, "Se": 24}}, {"branches": 1, "range_cm-1": [380, 408], "kinetic_energy_percent": {"P": 48, "S": 30, "Se": 16}}, {"branches": 1, "range_cm-1": [492, 504], "kinetic_energy_percent": {"P": 84}}, {"branches": 1, "range_cm-1": [517, 544], "kinetic_energy_percent": {"P": 61, "S": 34}}, {"branches": 3, "range_cm-1": [561, 601], "kinetic_energy_percent": {"P": 67, "S": 33}}], "zero_point_energy_meV_per_atom": 47.6, "vibrational_free_energy_meV_per_atom": {"50 K": 47, "100 K": 45, "200 K": 31, "298 K": 8, "600 K": -102, "1000 K": -305}, "vibrational_entropy_J_per_K_mol_atoms": {"50 K": 2.2, "100 K": 7.7, "200 K": 18.3, "298 K": 26.3, "600 K": 42.3, "1000 K": 54.7}, "isochoric_heat_capacity_J_per_K_mol_atoms": {"50 K": 4.6, "100 K": 11.5, "200 K": 18.6, "298 K": 21.5, "600 K": 23.9, "1000 K": 24.6}, "isochoric_specific_heat_at_298_K_J_per_g_K": 0.541, "mean_on_site_force_constant_N_per_m": {"Mg": 80, "P": 364, "Se": 136, "S": 153}, "rms_displacement_along_one_axis_at_298_K_Å": {"Mg": 0.118, "P": 0.093, "Se": 0.105, "S": 0.107}, "rms_displacement_along_one_axis_at_0_K_Å": {"Mg": 0.061, "P": 0.046, "Se": 0.044, "S": 0.054}, "rms_displacement_by_axis_at_298_K_Å": {"Mg": {"a": 0.102, "b": 0.101, "c": 0.142}, "P": {"a": 0.085, "b": 0.084, "c": 0.106}, "Se": {"a": 0.089, "b": 0.11, "c": 0.11}, "S": {"a": 0.104, "b": 0.094, "c": 0.121}}}, "structure": {"cell": {"a": 6.222, "b": 10.607, "c": 6.987, "beta": 106.26}, "sites": [["Mg", "4g", 0, 0.1696, 0], ["P", "4i", 0.4397, 0, 0.836], ["Se", "4i", 0.2545, 0, 0.2606], ["S", "8j", 0.2409, 0.3385, 0.239]], "relaxed_in": "r²SCAN+rVV10", "starting_structure": "a calculated one from the Open Quantum Materials Database"}, "ground_state": {"method": "r²SCAN+rVV10", "program": "dft", "energy_above_hull_meV_per_atom": 5, "magnetic_order": "none"}, "notes_on_the_results": {"notes": ["For the interpolation, each force constant, apart from the dipoles' part, which is summed by Ewald's method, is shared among its pair's periodic images, with weights that fall as the seventh power of their distance, and the shares are then adjusted to meet Born and Huang's conditions of rotational invariance and zero stress. That leaves the modes at the superlattice's own wavevectors as they were calculated.", "Calculated apart, the lowest mode is 18 cm⁻¹ at q = (0, 1/3, 0), where the interpolation gives 18.", "The zone's boundary is listed only where a wave doubles the cell. The softest mode there has 41% of its kinetic energy on Se, 31% on S, 15% on P and 12% on Mg, and moves the atoms mostly along b.", "The displacements are rough, since they rest on long waves that slide layers, chains or molecules past one another.", "The dispersion's lines are in the reciprocal axes of the conventional cell, and run from Γ up to the wave that doubles the primitive cell. A point with * is interpolated, which is least sure for the lowest branches, and can make a real mode imaginary, or an imaginary one real. At ζ = 0 the longitudinal modes have their shift for that direction."]}, "run_times": {"this_property": ["r²SCAN+rVV10 single point, 2 runs (10 atoms): 14 s (96 k-points) and 18 s (120 k-points) on 4 vCPUs (AMD EPYC).", "r²SCAN+rVV10 single point, 85 runs: from 8 s (10 atoms, 96 k-points) to 76 s (60 atoms, 20 k-points) on 16 vCPUs, summing to 23 min.", "r²SCAN DFPT permittivity and Born charges with their ground state (10 atoms, 84 k-points, further k-points of its own for the field's response): 22 s on 16 vCPUs (AMD EPYC).", "phonopy, phonon spectrum and thermal properties from given force constants (10 atoms): 2 s on 4 vCPUs (Intel Xeon).", "phonopy, phonon spectrum and thermal properties from given force constants (10 atoms): 17 s on 1 vCPU (Intel Xeon).", "phonopy, phonon density of states from given force constants (10 atoms): 6 s on 1 vCPU (Intel Xeon).", "phonopy, phonon dispersion from given force constants (10 atoms): 1 s on 1 vCPU (Intel Xeon).", "Together these used 6.4 vCPU-hours."]}}